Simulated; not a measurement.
{"material": "ZrNCl on In₂Se₃-oct", "family": "stacked monolayers of unlike semiconductors", "design": {"first": "In2Se3-oct", "second": "ZrNCl"}, "what": "The band offsets of one monolayer on another. The barrier for an electron is the second sheet's conduction edge less the first's, and for a hole the first's valence edge less the second's. Where a sheet's two faces are of different elements, the one named last faces the other sheet. A polar sheet's free structure may be given either way up. No sheet's stability was tested. Structures are Cartesian, in Å.", "method": "Each free sheet is relaxed in r²SCAN+rVV10 within its structure type, after a rough relaxation in PBEsol. Its band edges against the vacuum are HSE06's, with r²SCAN's shift by spin–orbit coupling. A slightly strained common cell, relaxed in r²SCAN+rVV10, adds the dipole that joining makes. It stands for a twisted or incommensurate stack, on which the spacing and binding depend. The sheets' mixing of states and screening of each other are left out, as are excitons, and an alloy is one ordered cell. All is in VASP, without spin polarisation.", "check_against_measurements": {"summary": "No barrier for electrons was scored against a measurement in this family. Five between dichalcogenides of Mo, W or Pt were missed by 0.07 eV on average (Baranowski 2017, Li 2021, Catanzaro 2023, Zhao 2024, Zhang 2025). The one that was found for another sheet, from MoS₂ into BN, is converted from two measurements for holes that disagree (Xing 2020, Huberich 2026), and the calculation is 1.3 eV under their mean. The barrier for holes failed its check, mostly through doubtful measurements that it missed by up to 2.8 eV, as from WSe₂ into SnS₂ (Zribi 2019). It was 0.4 to 0.5 eV too small into BN from three dichalcogenides (Ulstrup 2019, Sushko 2020, Magorrian 2022), and 0.4 too large from MoSe₂ into PbI₂ (Xiao 2020). From WS₂ into GaS it is 0.97 eV, against 0.58 for stoichiometric GaS and 0.92 for a sulphur-poor film (Lu 2021). The least change below is a guess from those misses. No binding energy was checked.", "properties": {"barrier for electrons": {"bar": "unchecked", "least_change_taken_as_resolved": "0.6 eV"}}, "failed": {"barrier for holes": "an error in a change of 1.12 eV, against a bar of 0.35 and 1.07 for predicting no change, mostly through three doubtful measurements among nine"}}, "caution": "Some of these results are doubtful; see the notes after them.", "first": {"name": "In2Se3-oct", "formula": "In2Se3", "structure_type": "the polar α form, whose octahedral In is nearer the other sheet for oct, and whose tetrahedral In for tet", "edges_against_the_facing_vacuum_eV": {"r2SCAN": {"valence": -6.705, "conduction": -5.499}, "HSE06": {"valence": -6.989, "conduction": -5.432}, "HSE06_with_spin_orbit_shift": {"valence": -6.934, "conduction": -5.43}}, "edges_in_this_cell's_zone": ["Γ", "Γ"], "gap_eV": 1.504, "least_direct_gap_eV": 1.504, "vacuum_rise_from_far_to_facing_side_eV": 1.433, "before_relaxing": {"symbols": ["Se", "In", "Se", "In", "Se"], "cell": [[4.0348, 0.0, 0.0], [-2.0174, 3.494239, 0.0], [0.0, 0.0, 20.217328]], "positions": [[0.0, 0.0, 7.0], [0.0, 2.329493, 8.199109], [0.0, 2.329493, 10.819109], [2.0174, 1.164746, 12.018218], [0.0, 0.0, 13.217328]]}, "relaxed": {"symbols": ["Se", "In", "Se", "In", "Se"], "cell": [[4.032916, 0.0, 0.0], [-2.016458, 3.492607, 0.0], [0.0, 0.0, 20.744168]], "positions": [[0.0, 0.0, 7.0], [-0.0, 2.328405, 8.237844], [-0.0, 2.328405, 10.748834], [2.016458, 1.164202, 12.42927], [0.0, 0.0, 13.744168]]}}, "second": {"name": "ZrNCl", "formula": "ZrNCl", "structure_type": "like β-ZrNCl", "edges_against_the_facing_vacuum_eV": {"r2SCAN": {"valence": -6.923, "conduction": -4.716}, "HSE06": {"valence": -7.365, "conduction": -4.481}, "HSE06_with_spin_orbit_shift": {"valence": -7.365, "conduction": -4.483}}, "edges_in_this_cell's_zone": ["Γ", "K"], "gap_eV": 2.881, "least_direct_gap_eV": 3.187, "vacuum_rise_from_far_to_facing_side_eV": -0.0, "before_relaxing": {"symbols": ["Cl", "Zr", "N", "N", "Zr", "Cl"], "cell": [[3.62, 0.0, 0.0], [-1.81, 3.135012, 0.0], [0.0, 0.0, 20.143708]], "positions": [[1.81, 1.045004, 7.0], [0.0, 0.0, 8.771854], [-0.0, 2.090008, 9.221854], [0.0, 0.0, 10.921854], [-0.0, 2.090008, 11.371854], [1.81, 1.045004, 13.143708]]}, "relaxed": {"symbols": ["Cl", "Zr", "N", "N", "Zr", "Cl"], "cell": [[3.605669, 0.0, 0.0], [-1.802835, 3.122601, 0.0], [0.0, 0.0, 20.232315]], "positions": [[1.802835, 1.040867, 7.0], [0.0, -0.0, 8.803427], [0.0, 2.081734, 9.259078], [0.0, -0.0, 10.973237], [0.0, 2.081734, 11.428889], [1.802835, 1.040867, 13.232315]]}}, "alignment": "type I, with both carriers lowest in In₂Se₃-oct", "barriers_from_first_into_second_eV": {"electron": 0.874, "hole": 0.503}, "stack": {"principal_strains": [[0.0163, 0.0163], [-0.0156, -0.0156]], "spacing_A": 3.464, "rigid_binding_meV_per_A2": 11.86, "rise_of_second_sheet_by_the_dipole_eV": -0.072, "before_relaxing": {"symbols": ["Se", "In", "Se", "In", "Se", "Se", "In", "Se", "In", "Se", "Se", "In", "Se", "In", "Se", "Cl", "Zr", "N", "N", "Zr", "Cl", "Cl", "Zr", "N", "N", "Zr", "Cl", "Cl", "Zr", "N", "N", "Zr", "Cl", "Cl", "Zr", "N", "N", "Zr", "Cl"], "cell": [[7.099177, 0.0, 0.0], [3.549589, 6.148067, 0.0], [0.0, 0.0, 30.252483]], "positions": [[0.0, 0.0, 7.0], [2.366393, 0.0, 8.237844], [2.366393, 0.0, 10.748834], [4.732784, 4.098712, 12.42927], [0.0, 0.0, 13.744168], [3.549588, 2.049356, 7.0], [5.915981, 2.049356, 8.237844], [5.915981, 2.049356, 10.748834], [4.732784, 0.0, 12.42927], [3.549588, 2.049356, 13.744168], [7.099177, 4.098712, 7.0], [2.366393, 4.098712, 8.237844], [2.366393, 4.098712, 10.748834], [1.183196, 2.049356, 12.42927], [7.099177, 4.098712, 13.744168], [2.084794, 1.194677, 23.252483], [2.084794, 3.244034, 21.449056], [3.859588, 2.219356, 20.993405], [2.084794, 3.244034, 19.279246], [3.859588, 2.219356, 18.823594], [2.084794, 1.194677, 17.020168], [5.634382, 1.194677, 23.252483], [5.634383, 3.244034, 21.449056], [7.409177, 2.219356, 20.993405], [5.634383, 3.244034, 19.279246], [7.409177, 2.219356, 18.823594], [5.634382, 1.194677, 17.020168], [3.859588, 4.268711, 23.252483], [0.31, 0.17, 21.449056], [5.634383, 5.293389, 20.993405], [0.31, 0.17, 19.279246], [5.634383, 5.293389, 18.823594], [3.859588, 4.268711, 17.020168], [7.409176, 4.268711, 23.252483], [3.859588, 0.17, 21.449056], [9.183971, 5.293389, 20.993405], [3.859588, 0.17, 19.279246], [9.183971, 5.293389, 18.823594], [7.409176, 4.268711, 17.020168]]}, "relaxed": {"symbols": ["Se", "In", "Se", "In", "Se", "Se", "In", "Se", "In", "Se", "Se", "In", "Se", "In", "Se", "Cl", "Zr", "N", "N", "Zr", "Cl", "Cl", "Zr", "N", "N", "Zr", "Cl", "Cl", "Zr", "N", "N", "Zr", "Cl", "Cl", "Zr", "N", "N", "Zr", "Cl"], "cell": [[7.099177, 0.0, 0.0], [3.549589, 6.148067, 0.0], [0.0, 0.0, 30.470252]], "positions": [[0.000255, -6e-05, 7.00215], [2.366689, 0.000941, 8.206803], [2.368278, 0.000879, 10.725949], [4.729675, 4.097858, 12.398456], [0.001242, 0.000388, 13.690733], [3.549658, 2.04964, 7.0], [5.915722, 2.048992, 8.206503], [5.914894, 2.050379, 10.725115], [4.733488, 0.003111, 12.398944], [3.551369, 2.050669, 13.693182], [7.099319, 4.098883, 7.001178], [9.466142, 4.098604, 8.206811], [9.465281, 4.097281, 10.726315], [8.284965, 2.047388, 12.39872], [7.096051, 4.097092, 13.671749], [2.085617, 1.194892, 23.470184], [2.085212, 3.242792, 21.644207], [3.85959, 2.219239, 21.171046], [2.085487, 3.242951, 19.445598], [3.859394, 2.2195, 18.965919], [2.081881, 1.19296, 17.143696], [5.635398, 1.19487, 23.470178], [5.633658, 3.242851, 21.644237], [7.409012, 2.219042, 21.1706], [5.632551, 3.243265, 19.44542], [7.408635, 2.219533, 18.969417], [5.633276, 1.197191, 17.141875], [3.860426, 4.269238, 23.470155], [0.309652, 0.169098, 21.643945], [5.634158, 5.2932, 21.170604], [0.308803, 0.169544, 19.444796], [5.63372, 5.293683, 18.969416], [3.861278, 4.266883, 17.141653], [7.410002, 4.268939, 23.470252], [3.859358, 0.169795, 21.64433], [9.183508, 5.292983, 21.17069], [3.858678, 0.171634, 19.445688], [9.183127, 5.293532, 18.96938], [7.41356, 4.27135, 17.167972]]}}, "notes_on_the_results": {"warnings": ["One barrier is too near zero for this method to settle the type of alignment."]}, "run_times": ["r²SCAN+rVV10 relaxation of a free sheet in VASP, on 8×8 k-points (5 atoms): 721 s on 16 vCPUs (AMD EPYC).", "r²SCAN and HSE06 bands of a free sheet in VASP, on 12×12 k-points (5 atoms): 525 s on 16 vCPUs (Intel Xeon).", "r²SCAN bands of a free sheet with spin–orbit coupling in VASP, on 24×24 k-points (5 atoms): 746 s on 16 vCPUs (AMD EPYC).", "r²SCAN+rVV10 relaxation of a free sheet in VASP, on 9×9 k-points (6 atoms): 599 s on 16 vCPUs (AMD EPYC).", "r²SCAN and HSE06 bands of a free sheet in VASP, on 18×18 k-points (6 atoms): 616 s on 16 vCPUs (AMD EPYC).", "r²SCAN bands of a free sheet with spin–orbit coupling in VASP, on 36×36 k-points (6 atoms): 454 s on 16 vCPUs (AMD EPYC).", "r²SCAN+rVV10 search for the stack's spacing in VASP, on 3×3 k-points (39 atoms): 1,955 s on 16 vCPUs (Intel Xeon).", "r²SCAN+rVV10 relaxation of the stack in VASP, on 3×3 k-points (39 atoms): 1,488 s on 16 vCPUs (Intel Xeon).", "r²SCAN+rVV10 energy and dipole of the stack in VASP, on 3×3 k-points (39 atoms): 531 s on 16 vCPUs (Intel Xeon).", "r²SCAN+rVV10 energy and dipole of the stack's lower sheet in VASP, on 3×3 k-points (15 atoms): 184 s on 16 vCPUs (AMD EPYC).", "r²SCAN+rVV10 energy and dipole of the stack's upper sheet in VASP, on 3×3 k-points (24 atoms): 356 s on 16 vCPUs (AMD EPYC)."]}